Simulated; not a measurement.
{"material": "amorphous Ta₅₁Ti₄₉ oxide", "family": "amorphous high-κ oxides", "design": {"base": "Ta", "second": "Ti", "second_percent": 49, "third": null, "third_percent": 0, "fourth": null, "fourth_percent": 0, "nitrogen": 0}, "nominal_atomic_percent": {"O": 69.28, "Ta": 15.67, "Ti": 15.05}, "method": "One cell of this glass, which learned potentials quenched from the melt and DFT then relaxed. One cell's values scatter about the glass's. Springs kept the hot anions from pairing. So fast a quench leaves more disorder than a real glass has, and the composition may really crystallise or unmix. VASP then calculated the cells in r²SCAN+rVV10 at one k-point, without spin. A cell counts as relaxed if no force is over 0.15 eV/Å. A learned potential proposes how the ions follow a strain or a field, and directions in which it slides are pinned. That can leave one cell's modulus a fifth too high. The moduli are Voigt's averages, an upper bound. Neighbours are counted within 1.32 times the cation's usual distance to its three nearest anions, and their means are over the cations. The mean bond length averages each kind of bond's median. The formation energy is from the elements' crystals and molecules, whose runs had their own cutoff and k-meshes, with no correction. The electrons' responses are plain r²SCAN's. The spectrum is of independent electrons on a finer mesh, with the empty bands raised by HSE06's shift. Tauc's line is fitted where α is 30,000 to 200,000 per cm, and no gap is given where it ends well below the cells' lowest transitions. The index is at 633 nm, from ε∞ in a finite field, with that spectrum's dispersion.", "check_against_measurements": {"summary": "Against measurements on dense films and bulk glasses of oxides and oxynitrides, this method's mean error, and its root-mean-square error in a change, were: density 1% low and 5% (45 cases); Young's modulus 18% low and 21% (29 cases); index 1% high and 3% (34 cases); dielectric constant κ 3% low and 37% (76 cases); Tauc gap 13% low and 23% (31 cases, and 1 with no value). Over amorphous materials of all sorts, they were 1% high and 2% for 50 bond lengths, and 1% high and 13% for 53 coordination numbers. No formation energy or thermal conductivity was compared.", "properties": {"density": {"bar": "met", "least_change_taken_as_resolved": "12%"}, "Young's modulus": {"bar": "missed, with an error in a change of 21% (23% among films), against a bar of 11% and 64% for predicting no change", "least_change_taken_as_resolved": "26%"}, "refractive index": {"bar": "missed, with an error in a change of 4.1% among films, against a bar of 3.5% and 19% for predicting no change", "least_change_taken_as_resolved": "7%"}, "dielectric constant κ": {"bar": "missed, with an error in a change of 37% (45% among films), against a bar of 15% and 90% for predicting no change", "least_change_taken_as_resolved": "57%"}, "Tauc gap": {"bar": "missed, with an error in a change of 23%, against a bar of 9% and 39% for predicting no change", "least_change_taken_as_resolved": "26%"}, "mean bond length": {"bar": "missed, with an error in a change of 2.7% among films, against a bar of 2% and 22% for predicting no change", "least_change_taken_as_resolved": "4%"}, "mean coordination number": {"bar": "missed, with an error in a change of 13% (15% among films), against a bar of 10% and 69% for predicting no change", "least_change_taken_as_resolved": "17%"}}}, "atoms_in_the_cell": {"O": 72, "Ta": 16, "Ti": 16}, "density_g_per_cm3": 6.168, "youngs_modulus_gpa": 120.561, "mean_coordination": 5.75, "mean_bond_length_angstrom": 1.958, "formation_energy_ev_per_atom": -3.128, "bulk_modulus_gpa": 92.337, "shear_modulus_gpa": 47.006, "failures": [], "structure_from_the_learned_potential": {"cubic_cell_side_angstrom": 10.945, "positions_angstrom": {"O": [[5.847, 3.427, 3.043], [4.696, 4.48, 10.036], [3.017, 3.871, 5.809], [6.587, 9.455, 6.197], [1.301, 5.878, 4.893], [6.535, 0.739, 4.932], [4.731, 9.64, 8.677], [4.238, 1.713, 5.457], [9.665, 3.843, 2.511], [9.897, 3.815, 10.669], [7.654, 5.049, 8.785], [1.628, 5.716, 7.312], [0.717, 8.035, 6.564], [0.196, 9.094, 1.859], [0.048, 10.687, 7.549], [7.497, 2.05, 1.828], [10.28, 1.828, 8.653], [2.324, 1.531, 8.626], [10.385, 1.828, 5.467], [4.643, 8.416, 3.124], [4.566, 5.821, 1.764], [6.036, 3.442, 5.753], [8.694, 9.547, 1.023], [2.109, 6.025, 0.108], [4.856, 9.846, 0.607], [10.815, 5.653, 9.378], [4.569, 10.896, 3.347], [6.665, 7.622, 8.074], [6.581, 7.628, 1.465], [8.985, 10.707, 5.964], [4.344, 5.412, 4.424], [7.145, 9.414, 10.099], [1.235, 7.042, 2.933], [3.211, 2.66, 3.165], [4.284, 9.905, 5.637], [6.438, 7.71, 4.464], [2.733, 8.458, 0.927], [2.331, 9.48, 3.841], [8.75, 7.219, 10.434], [9.755, 5.971, 4.024], [6.937, 10.208, 2.777], [0.317, 8.061, 10.308], [7.197, 5.584, 3.269], [7.966, 2.27, 6.882], [8.713, 8.144, 3.324], [3.059, 7.623, 5.58], [7.365, 5.607, 6.052], [4.65, 5.805, 7.304], [8.833, 7.819, 5.989], [9.683, 4.477, 6.4], [1.991, 0.707, 5.879], [10.787, 5.907, 1.174], [4.431, 2.527, 7.868], [3.622, 2.176, 0.326], [0.626, 1.569, 2.763], [2.435, 7.92, 8.831], [2.086, 3.962, 9.554], [2.544, 0.214, 1.752], [10.294, 10.471, 10.22], [6.301, 0.604, 7.908], [0.485, 3.723, 4.313], [9.237, 0.507, 3.311], [0.941, 2.061, 0.012], [7.692, 4.801, 0.672], [8.546, 9.808, 8.217], [1.372, 3.991, 1.719], [10.052, 8.092, 8.316], [2.149, 10.359, 9.914], [10.746, 9.193, 4.618], [1.042, 3.075, 7.044], [8.206, 2.884, 4.199], [4.571, 7.377, 10.254]], "Ta": [[0.216, 5.243, 3.116], [7.695, 3.938, 2.343], [9.966, 9.246, 6.638], [0.785, 7.148, 8.453], [9.587, 9.596, 2.723], [0.588, 0.764, 9.542], [4.492, 3.445, 4.287], [3.653, 2.954, 9.627], [3.519, 9.104, 9.95], [0.735, 4.31, 10.893], [1.384, 8.031, 4.654], [8.835, 5.399, 10.179], [3.295, 5.836, 6.056], [6.589, 9.652, 8.03], [1.039, 7.563, 0.968], [2.676, 2.143, 6.831]], "Ti": [[9.137, 9.057, 9.92], [8.009, 3.749, 5.833], [3.686, 9.775, 2.082], [9.713, 1.158, 6.951], [3.27, 0.004, 4.71], [6.737, 9.296, 0.953], [4.016, 5.913, 0.055], [7.424, 0.984, 3.298], [6.496, 5.983, 7.636], [6.038, 1.677, 6.489], [5.76, 9.559, 4.504], [10.278, 2.268, 3.699], [5.643, 6.835, 2.849], [2.157, 1.96, 1.72], [0.484, 4.485, 6.117], [8.129, 6.899, 4.655]]}}, "structure_relaxed_by_dft": {"cubic_cell_side_angstrom": 10.902, "positions_angstrom": {"O": [[5.832, 3.366, 3.02], [4.765, 4.451, 9.978], [3.039, 3.864, 5.808], [6.572, 9.421, 6.156], [1.328, 5.868, 4.854], [6.504, 0.764, 4.938], [4.716, 9.595, 8.61], [4.227, 1.709, 5.439], [9.655, 3.782, 2.487], [9.858, 3.768, 10.62], [7.637, 4.972, 8.727], [1.64, 5.692, 7.274], [0.726, 8.018, 6.543], [0.168, 9.08, 1.837], [0.079, 10.655, 7.571], [7.475, 2.028, 1.803], [10.227, 1.862, 8.64], [2.362, 1.542, 8.605], [10.271, 1.904, 5.495], [4.602, 8.369, 3.107], [4.514, 5.779, 1.733], [6.01, 3.45, 5.712], [8.633, 9.518, 1.015], [2.071, 6.01, 0.092], [4.819, 9.801, 0.582], [10.778, 5.609, 9.342], [4.547, 10.865, 3.318], [6.681, 7.576, 8.042], [6.546, 7.581, 1.458], [8.942, 10.697, 5.966], [4.335, 5.406, 4.383], [7.109, 9.359, 10.047], [1.222, 7.029, 2.901], [3.192, 2.62, 3.166], [4.236, 9.876, 5.62], [6.392, 7.66, 4.446], [2.703, 8.428, 0.908], [2.306, 9.47, 3.79], [8.691, 7.175, 10.381], [9.702, 5.906, 4.008], [6.913, 10.129, 2.821], [0.253, 8.06, 10.253], [7.14, 5.548, 3.252], [7.903, 2.297, 6.909], [8.68, 8.084, 3.287], [3.05, 7.632, 5.556], [7.337, 5.594, 6.034], [4.624, 5.796, 7.297], [8.806, 7.804, 5.944], [9.652, 4.506, 6.413], [1.945, 0.738, 5.816], [10.715, 5.883, 1.159], [4.486, 2.488, 7.819], [3.653, 2.18, 0.354], [0.633, 1.538, 2.769], [2.426, 7.871, 8.808], [2.166, 3.973, 9.514], [2.534, 0.213, 1.692], [10.243, 10.459, 10.2], [6.327, 0.587, 7.897], [0.517, 3.708, 4.305], [9.164, 0.529, 3.324], [0.963, 2.093, 10.894], [7.652, 4.783, 0.67], [8.536, 9.77, 8.191], [1.379, 3.995, 1.727], [9.982, 8.017, 8.266], [2.135, 10.314, 9.853], [10.692, 9.177, 4.598], [1.047, 3.071, 7.044], [8.173, 2.917, 4.194], [4.561, 7.331, 10.213]], "Ta": [[0.234, 5.219, 3.095], [7.676, 3.899, 2.334], [9.919, 9.213, 6.625], [0.778, 7.11, 8.406], [9.527, 9.577, 2.73], [0.59, 0.74, 9.477], [4.491, 3.434, 4.283], [3.711, 2.923, 9.598], [3.52, 9.063, 9.916], [0.749, 4.254, 10.827], [1.383, 8.013, 4.629], [8.801, 5.349, 10.135], [3.291, 5.837, 6.022], [6.577, 9.589, 8.011], [1.001, 7.533, 0.947], [2.673, 2.135, 6.803]], "Ti": [[9.126, 8.992, 9.896], [7.991, 3.753, 5.834], [3.64, 9.73, 2.069], [9.638, 1.18, 6.971], [3.252, 0.029, 4.673], [6.7, 9.245, 0.943], [3.985, 5.855, 0.02], [7.335, 0.981, 3.291], [6.471, 5.937, 7.619], [5.993, 1.693, 6.525], [5.734, 9.503, 4.494], [10.239, 2.263, 3.696], [5.593, 6.779, 2.835], [2.152, 1.963, 1.72], [0.485, 4.47, 6.104], [8.093, 6.86, 4.616]]}}, "run_times": ["melt and quench on the learned potential PET-MAD-S 1.6 (with VASP's single points, to correct its pressure), 6 runs (101 to 104 atoms): 4,093 to 9,217 s each on 4 vCPUs (AMD EPYC, Intel Xeon).", "r²SCAN+rVV10 relaxation in VASP, 6 runs (101 to 104 atoms): 689 to 3,363 s each on 16 vCPUs (AMD EPYC, Intel Xeon).", "r²SCAN response to a field in VASP, 4 runs (101 to 104 atoms): 1,064 to 3,277 s each on 16 vCPUs (AMD EPYC).", "r²SCAN+rVV10 force constants in VASP, 4 runs (101 to 104 atoms): 626 to 961 s each on 16 vCPUs (AMD EPYC, Intel Xeon).", "r²SCAN+rVV10 elastic constants in VASP, 6 runs (101 to 104 atoms): 950 to 1,346 s each on 16 vCPUs (AMD EPYC, Intel Xeon).", "HSE06 levels in VASP, 4 runs (101 to 104 atoms): 189 to 251 s each on 16 vCPUs (AMD EPYC, Intel Xeon).", "r²SCAN optical spectrum in VASP, 4 runs (101 to 104 atoms): 544 to 967 s each on 16 vCPUs (AMD EPYC, Intel Xeon)."]}